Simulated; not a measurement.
{"formula": "Ca4LuO(BO3)3", "space_group": "Cm", "property": "Pockels effect", "method": {"name": "r²SCAN perturbation theory for χ⁽²⁾, the Raman tensors, the Born charges and the vibrations at Γ, in a clamped cell at 0 K and at low optical frequency", "program": "The DFT code, with our own scripts for combining those by Veithen, Gonze and Ghosez's formula", "known_error": "In our tests on ten bulk crystals with gaps over 1.5 eV in r²SCAN, a main entry was typically 16% from the measured one and 0.6 to 1.3 times it, but three or four times off against films of AlN and GaN, and other entries were rougher."}, "notes": ["r is in Voigt's notation, with x along a, y along b and z normal to both. Symmetry gives the entries that aren't listed, and all change sign in the inverted crystal.", "Each largest value is over all polarisations of the light and directions of the field. The field's sense, which isn't given, is the one that makes r positive, and its parts' signs follow that.", "A field E changes the refractive index n by −n³rE/2.", "The electrons' and the ions' parts are given for the six largest entries only.", "The remaining notes are on the crystal's structure and ground state.", "The gap in r²SCAN is typically 20 to 30% too narrow, by our tests."], "structure": {"cell": {"a": 8.043, "b": 15.949, "c": 3.487, "beta": 101.05}, "sites": [["Ca", "4b", 0, 0.1116, 0], ["Ca", "4b", 0.1177, 0.3172, 0.3208], ["Lu", "2a", 0.3632, 0, 0.6772], ["B", "2a", 0.7293, 0, 0.3715], ["B", "4b", 0.306, 0.1935, 0.752], ["O", "2a", 0.1943, 0, 0.1], ["O", "2a", 0.5545, 0, 0.2754], ["O", "4b", 0.146, 0.1745, 0.5559], ["O", "4b", 0.3158, 0.4253, 0.4194], ["O", "4b", 0.3318, 0.2677, 0.9531], ["O", "4b", 0.4395, 0.1386, 0.7441]], "relaxed_in": "r²SCAN", "starting_structure": "a calculated one from the Open Quantum Materials Database"}, "values": {"largest_r_pm_per_V": 1.99, "largest_n3r_pm_per_V": 10.8, "largest_n3r_over_the_permittivity_along_the_field_pm_per_V": 1.0, "of_the_largest_r": {"light_polarised": "at θ = 44° from z and φ = 0° from x", "field": "at θ = 43° from z and φ = 0° from x", "electrons_part_pm_per_V": 0.82, "ions_part_pm_per_V": 1.17, "clamped_permittivity_along_the_field": 10.8, "vibrations_that_give_most": [{"frequency_cm-1": 111, "part_pm_per_V": 0.41, "kinetic_energy": "59% on Ca and 31% on O"}, {"frequency_cm-1": 373, "part_pm_per_V": 0.3, "kinetic_energy": "97% on O"}, {"frequency_cm-1": 317, "part_pm_per_V": 0.21, "kinetic_energy": "65% on O and 32% on Ca"}]}, "of_the_largest_n3r_over_the_permittivity": {"light_polarised": "at θ = 46° from z and φ = 0° from x", "field": "at θ = 54° from z and φ = 0° from x", "refractive_index": 1.755, "r_pm_per_V": 1.96, "electrons_part_pm_per_V": 0.82, "ions_part_pm_per_V": 1.14, "clamped_permittivity_along_the_field": 10.5, "vibrations_that_give_most": [{"frequency_cm-1": 111, "part_pm_per_V": 0.39, "kinetic_energy": "59% on Ca and 31% on O"}, {"frequency_cm-1": 317, "part_pm_per_V": 0.24, "kinetic_energy": "65% on O and 32% on Ca"}]}, "r_pm_per_V": {"r62": -1.36, "r21": -0.97, "r33": 0.93, "r11": 0.91, "r42": -0.89, "r31": 0.81, "r13": 0.75, "r23": -0.64, "r53": 0.62, "r51": 0.49}, "electrons_parts_pm_per_V": {"r62": -0.75, "r21": -0.75, "r33": 0.24, "r11": 0.32, "r42": -0.46, "r31": 0.33}, "ions_parts_pm_per_V": {"r62": -0.61, "r21": -0.22, "r33": 0.7, "r11": 0.59, "r42": -0.42, "r31": 0.48}, "refractive_indices_for_light_polarised": {"at θ = 27° from z and φ = 180° from x": 1.72, "along b": 1.752, "at θ = 63° from z and φ = 0° from x": 1.758}}, "ground_state": {"method": "r²SCAN", "program": "dft", "energy_above_hull_meV_per_atom": 7, "magnetic_order": "none"}, "notes_on_the_results": {"notes": ["The electrons' response keeps r²SCAN's own gap, which is about 5.1 eV on its k-mesh, though a mesh can miss the band edges. The cell is clamped, as above its acoustic resonances, so the part that a piezoelectric strain adds is left out.", "The product n³r is largest for about the same light and field as r."]}, "run_times": {"this_property": ["r²SCAN DFPT Raman tensors and χ⁽²⁾ with their ground state (18 atoms, 20 k-points, 54-point k-mesh for the density and further k-points of its own for the field's response): 2.9 min on 16 vCPUs (Intel Xeon).", "r²SCAN DFPT Γ-point phonons, permittivity and Born charges with their ground state (18 atoms, 48 k-points, further k-points of its own for the field's response): 45 s on 16 vCPUs (AMD EPYC).", "Together these used 58 vCPU-minutes."]}}